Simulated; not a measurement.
{"property": "formation energy and charge levels of a defect in a 2D semiconductor or insulator", "host": "monolayer MoTe₂ (2H)", "formula": "MoTe2", "defect": "B on a site of Te", "symbol": "B_Te", "series": ["Atoms on a site of Te, in monolayer MoTe₂, with what is put in changing", "Monolayers with B on the site of an anion, with the host changing"], "method": "Plane-wave PAW DFT in our DFT code, on a free-standing monolayer that repeats only in its plane, with no symmetry and no vibrations. r²SCAN+rVV10 made 78 rough relaxations in a cell of 36 sites at one k-point, from different sites, remade bonds, random moves and net spins, and from the lowest neutral shapes among 120 relaxations in the learned potential PET-MAD and in another. r²SCAN+rVV10 relaxed the lowest few at each charge in the main cell of 108 sites at Γ, and HSE06, which has no dispersion here, relaxed the lowest few of those, and each charge's shape at the next. r²SCAN+rVV10 also tried HSE06's lowest. rev-vdW-DF2 relaxed only r²SCAN+rVV10's lowest, or failing that HSE06's. Each of these three functionals has its own lattice, which is held. Forces were brought under 0.025 eV/Å. The charges from −2 to +2 were tried. The screened hybrid is a single point on HSE06's structure. It is r²SCAN with a share of exact exchange that follows the sheet's calculated screening, from 5% at short range to 100% at long range. Spin–orbit coupling is only in the values that name it, which are single points with any moment along the normal. Each listed charge's lowest state in the main cell was tested by our DFT code's search for lower electronic states. A charged cell is corrected to a lone defect by our own form of the dielectric-slab correction (after Komsa and others, Phys. Rev. X 4, 031044), with r²SCAN+rVV10's static polarisabilities and the far atoms' potentials.", "lab_check_and_known_error": "This kind missed its lab check for levels, sites and ionisation energies, and passed it for the type of doping. The levels were measured by tunnelling in Mo and W dichalcogenides on substrates, while these sheets are free, and are themselves uncertain by 0.1 to 0.35 eV. With spin–orbit shifts added, HSE06's one-electron levels missed 21 measured depths by 0.30 eV on average (14% of the gap, against a mark of 10%), mostly by being shallower, and ordered 87% of clearly different pairs rightly. Its charge transition levels missed 12 by 0.29 eV (15%), the screened hybrid's by 0.27 (14%), and both ordered only 55% rightly. HSE06 had the measured type of doping in 24 of 26 cases, and the site, shape or spin in 10 of 14, some of them measured on thicker crystals, and two hosts' ionisation energies missed by 3% on average. Before doubtful measurements were set aside those were 25 of 29, 10 of 15 and, for three hosts, 6%. No formation energy was checked against a measurement. In r²SCAN+rVV10, and mostly in Mo and W dichalcogenides, a cell about twice as large moved formation energies and levels by 0.02 eV on average (under 1% of the mean energy or gap), though a shallow carrier's can move by 0.2. In that functional VASP repeated 49 formation energies to 0.02 eV on average (0.7% of their mean size), and 99 levels to under 0.01 eV (0.3% of the gap). In 59 cases from across this kind, a search with three times the starts found an HSE06 state that was over 0.1 eV lower (4% of a typical gap) at 10 of 195 charges, by up to 0.85 eV, though at none in a Mo or W dichalcogenide.", "definitions": "A defect counts as named while its guests stay near their sites and no other atom leaves its own by most of a bond. Other defects of the same atoms, such as swaps, weren't searched in full. Charge transition levels are thermodynamic, between the lowest shapes and spins found at each charge, and include the weakly screened energy of charging a sheet in vacuum. Of the band gaps, only the screened hybrid's and G₀W₀'s have that energy too, so a level just beyond another method's edge (a negative depth) can be inside a free sheet's gap. The screened hybrid's depths can be a few tenths of an eV too large, as its gap is mostly wider than G₀W₀'s and lacks spin–orbit coupling. A substrate or a dielectric would narrow the gap, and make donors and acceptors shallower. A carrier spreads over the cell if its mean weight on the outer half of the atoms is over 60% of that on all. A charge that is only such a carrier isn't counted, and a method that doesn't hold a charge has no value for its levels. A defect that is positive at mid-gap acts as a donor, and one that is negative as an acceptor, while a neutral one may still be a deep trap. There two charges are given where a level lies within 0.1 eV, and a neutral defect's spread carrier counts as given up. The screening length is 2π times the in-plane polarisability. One-electron levels are Kohn–Sham eigenvalues above that method's valence band, aligned by the far atoms with no charge correction. They're among the ten bands on either side of the last filled one, less those that spread over the cell. Without spin or spin–orbit coupling each holds two electrons. HSE06's solid reservoirs have r²SCAN+rVV10's cells, which are scaled to its own minimum unless they hold layers, chains or molecules. In a limit that is rich in one of the host's elements, the monolayer sets the other's, and no further compound is considered. A method in which the monolayer is unstable against its elements has no such limits. Heights count from the bent sheet, and nearest atoms are in Å from the defect's middle, with z along the normal. Moments are Hirshfeld's. A small v is a vacancy.", "notes": ["At the charge +2, r²SCAN+rVV10 didn't hold a further hole at the defect.", "At the charge -2, r²SCAN+rVV10 didn't hold a further electron at the defect."], "host_values": {"lattice_constants_Å": {"HSE06": [3.512], "r²SCAN+rVV10": [3.54], "rev-vdW-DF2": [3.538]}, "bonds_in_HSE06_Å": {"Mo–Te": [2.7]}, "band_gap_eV": {"HSE06": 1.57, "screened hybrid": 1.9, "r²SCAN+rVV10": 1.17, "rev-vdW-DF2": 1.11, "r²SCAN+rVV10 with spin–orbit coupling": 1.04, "G₀W₀ from r²SCAN, on HSE06's structure": 1.67}, "valence_band_from_the_vacuum_eV": {"HSE06": -5.22, "screened hybrid": -5.4, "r²SCAN+rVV10": -5.08, "rev-vdW-DF2": -5.08, "r²SCAN+rVV10 with spin–orbit coupling": -4.95}, "static_screening_length_in_r²SCAN+rVV10_Å": 67.6, "carriers_trapped_by_the_perfect_sheet": {"about": "In the same cells and methods, the sheet with no defect was searched for a pair of holes or of electrons that traps itself, from joined atoms and broken bonds, and in HSE06 for a single carrier, from a few distortions. A positive depth means that they are lower trapped than in the band, and a negative one that the state is metastable. No barrier to trapping was calculated, and none of this was checked against a measurement.", "states": [{"carriers": "an electron", "structure_in_HSE06": "No bond is made or broken. The largest moment is 0.78 μB, on Mo.", "transition": "(0/-1)", "below_the_conduction_band_eV": {"HSE06": -0.06, "screened hybrid": 0.02}}, {"carriers": "two electrons", "structure_in_HSE06": "No bond is made or broken. The largest moment is 0.80 μB, on Mo.", "transition": "(0/-2)", "below_the_conduction_band_eV": {"HSE06": -0.33, "screened hybrid": -0.24}}]}, "formation_energy_eV_per_formula_unit": {"HSE06": -1.0, "r²SCAN+rVV10": -0.66, "rev-vdW-DF2": -0.53}}, "formation_energy_when_neutral_eV": {"from α-B and solid Te (P3_121)": {"HSE06": 2.56, "r²SCAN+rVV10": 2.48, "rev-vdW-DF2": 2.42}, "on the two limits": "They are lower bounds, since a guest's own compounds with the host's elements may form first, which can raise them by several eV.", "Mo-rich, with B from α-B": {"HSE06": 2.06, "r²SCAN+rVV10": 2.15, "rev-vdW-DF2": 2.15}, "Te-rich, with B from α-B": {"HSE06": 2.56, "r²SCAN+rVV10": 2.48, "rev-vdW-DF2": 2.42}}, "charge_with_the_Fermi_level_at_mid_gap": {"HSE06": "-1", "screened hybrid": "0 or -1", "r²SCAN+rVV10": "0 or -1", "rev-vdW-DF2": "0 or -1"}, "charges_stable_within_the_gap": {"HSE06": [0, -1], "screened hybrid": [1, 0, -1]}, "charge_transition_levels": [{"transition": "(+1/0)", "from_the_vacuum_eV": {"HSE06": -5.23, "screened hybrid": -5.2, "r²SCAN+rVV10": -5.22, "rev-vdW-DF2": -5.18, "r²SCAN+rVV10 with spin–orbit coupling": -5.19}, "above_the_valence_band_eV": {"HSE06": -0.01, "screened hybrid": 0.2, "r²SCAN+rVV10": -0.14, "rev-vdW-DF2": -0.1, "r²SCAN+rVV10 with spin–orbit coupling": -0.24}, "below_the_conduction_band_eV": {"HSE06": 1.58, "screened hybrid": 1.7, "r²SCAN+rVV10": 1.32, "rev-vdW-DF2": 1.21, "r²SCAN+rVV10 with spin–orbit coupling": 1.28}}, {"transition": "(0/-1)", "from_the_vacuum_eV": {"HSE06": -4.57, "screened hybrid": -4.54, "r²SCAN+rVV10": -4.57, "rev-vdW-DF2": -4.62, "r²SCAN+rVV10 with spin–orbit coupling": -4.54}, "above_the_valence_band_eV": {"HSE06": 0.65, "screened hybrid": 0.86, "r²SCAN+rVV10": 0.51, "rev-vdW-DF2": 0.46, "r²SCAN+rVV10 with spin–orbit coupling": 0.4}, "below_the_conduction_band_eV": {"HSE06": 0.92, "screened hybrid": 1.04, "r²SCAN+rVV10": 0.67, "rev-vdW-DF2": 0.65, "r²SCAN+rVV10 with spin–orbit coupling": 0.63}}], "agreement_of_the_methods": "HSE06, r²SCAN+rVV10 and rev-vdW-DF2 agree on the sign of the formation energy from the elements, and span 0.14 eV, or 5% of the largest. HSE06, screened hybrid, r²SCAN+rVV10 and rev-vdW-DF2 agree on its charge at mid-gap, though a level lies close to there. From the vacuum, the 4 functionals' (+1/0) levels span 0.05 eV, or 3% of HSE06's gap. From the vacuum, the 4 functionals' (0/-1) levels span 0.08 eV, or 5% of HSE06's gap.", "states": [{"charge": 1, "method": "HSE06", "net_spin_μB": 0, "structure": "One B lies 1.22 Å inwards and 0.18 Å sideways from a site of Te, with 3 Mo at 2.05 and 2.19 (×2) Å and 1 Te at 2.44 Å.", "Bader_charges_e": ["B -0.48"], "one_electron_levels_in_the_gap_eV": {"HSE06": ["0.61: empty, 61% on Mo, 31% on Te, 7% on B", "1.45: empty, 79% on Mo, 19% on Te"], "r²SCAN+rVV10 with spin–orbit coupling": ["0.18 (×2): empty", "0.95 (×2): empty"]}, "charge_correction_eV": 0.65, "nearest_atoms": ["B 0.00 -0.09 0.49", "Mo 0.00 -2.03 -0.19", "Mo -1.65 1.23 -0.11", "Mo 1.65 1.23 -0.11", "Te 0.00 0.09 -1.95", "Te 3.37 0.11 1.69", "Te -3.37 0.11 1.69", "Te 1.70 -2.91 1.72", "Te -1.70 -2.91 1.72", "Te -1.69 3.10 1.78", "Te 1.69 3.10 1.78", "Mo 3.46 -1.95 -0.07", "Mo -3.46 -1.95 -0.07", "Mo 0.00 4.06 -0.08", "Te 3.49 0.13 -1.81", "Te -3.49 0.13 -1.81"], "next_states_found": [{"higher_by_eV": {"HSE06": 0.13}, "net_spin_μB": 2, "structure": "One B lies 1.25 Å inwards from a site of Te, with 3 Mo at 2.14 Å and 1 Te at 2.41 Å."}]}, {"charge": 0, "method": "HSE06", "net_spin_μB": 1, "structure": "One B lies 1.18 Å inwards and 0.10 Å sideways from a site of Te, with 3 Mo at 2.08, 2.16 and 2.19 Å and 1 Te at 2.48 Å.", "largest_moments_μB": ["Mo 0.50", "Mo 0.36", "Mo -0.08", "Mo 0.08"], "Bader_charges_e": ["B -0.46"], "one_electron_levels_in_the_gap_eV": {"HSE06": ["0.71: down, empty, 65% on Mo, 26% on Te, 8% on B"], "r²SCAN+rVV10 with spin–orbit coupling": ["0.28: empty"]}, "nearest_atoms": ["B 0.00 0.00 0.52", "Mo 0.04 -1.97 -0.16", "Mo -1.69 1.17 -0.14", "Mo 1.74 1.15 -0.14", "Te 0.03 0.10 -1.96", "Te -3.37 0.10 1.70", "Te 3.43 0.09 1.69", "Te -1.67 -2.88 1.72", "Te 1.73 3.07 1.73", "Te 1.74 -2.89 1.72", "Te -1.68 3.08 1.74", "Mo -3.45 -1.94 -0.07", "Mo 3.51 -1.95 -0.07", "Mo 0.02 4.12 -0.08"]}, {"charge": -1, "method": "HSE06", "net_spin_μB": 0, "structure": "One B lies 1.14 Å inwards from a site of Te, with 3 Mo at 2.15 Å and 1 Te at 2.54 Å.", "Bader_charges_e": ["B -0.42"], "one_electron_levels_in_the_gap_eV": {"HSE06": ["0.12 (×2): filled, 71% on Mo, 25% on Te"], "r²SCAN+rVV10 with spin–orbit coupling": ["0.11 (×2): filled"]}, "charge_correction_eV": 0.64, "nearest_atoms": ["B 0.00 0.00 0.55", "Mo 0.00 -2.02 -0.17", "Mo 1.75 1.01 -0.17", "Mo -1.75 1.01 -0.17", "Te 0.00 0.00 -1.99", "Te 3.41 0.00 1.70", "Te -3.41 0.00 1.70", "Te -1.70 2.95 1.70", "Te 1.70 -2.95 1.70", "Te 1.70 2.95 1.70", "Te -1.70 -2.95 1.70", "Mo 3.50 -2.02 -0.08", "Mo -3.50 -2.02 -0.08", "Mo 0.00 4.05 -0.08"]}], "lowest_neutral_shapes_of_the_search": [{"method": "r²SCAN+rVV10, roughly, in the small cell", "above_the_lowest_eV": 0.0, "net_spin_μB": 1, "structure": "One B lies 1.18 Å inwards and 0.10 Å sideways from a site of Te, with 3 Mo at 2.10, 2.15 and 2.22 Å and 1 Te at 2.48 Å."}, {"method": "r²SCAN+rVV10, roughly, in the small cell", "above_the_lowest_eV": 2.07, "net_spin_μB": 1, "structure": "One Mo lies 0.09 Å from the sheet's middle plane, in a hollow, with 2 Mo at 2.64 Å and 6 Te at 2.68 (×2), 2.70 (×2), 2.89 and 2.94 Å. One B lies 1.13 Å inwards and 1.09 Å sideways from a site of Te, with 2 Mo at 2.07 Å and 1 Te at 2.30 Å. A site of Mo is empty, and around it Te–Te is 3.53 (×2), 3.66 (×2), 3.71 and 3.90 Å, against 3.54 and 3.59 Å in the perfect sheet. Those two sites are 2.71 Å apart. Of the host's atoms, these have drawn together: Mo–Mo from 3.54 to 3.18 Å (×2)."}, {"method": "r²SCAN+rVV10, roughly, in the small cell", "above_the_lowest_eV": 2.42, "net_spin_μB": 1, "structure": "One Mo lies 0.24 Å from the sheet's middle plane, with 1 B at 2.27 Å, 6 Te at 2.70, 2.73 (×2), 2.82, 2.88 and 3.14 Å and 2 Mo at 2.71 Å. One Te lies 0.87 Å inwards and 0.70 Å sideways from a site of Te, with 3 Mo at 2.69, 2.76 and 2.82 Å and 1 Te at 3.13 Å. One B lies 1.16 Å inwards and 0.52 Å sideways from a site of Te, with 3 Mo at 2.08 (×2) and 2.27 Å and 1 Te at 2.43 Å. A site of Mo is empty, and around it Te–Te is 3.63, 3.70 (×2) and 3.79 Å, against 3.54 and 3.59 Å in the perfect sheet."}], "run_times": ["r²SCAN+rVV10 single point in our DFT code (36 atoms): 14 s on 4 vCPUs (AMD EPYC).", "r²SCAN+rVV10 rough relaxations of the search, up to eight in turn, in our DFT code, 15 runs (36 atoms): 76 to 1,517 s each on 4 vCPUs (AMD EPYC, Intel Xeon).", "relaxations with a learned potential, and not DFT (36 atoms): 2 s on one shared H100.", "relaxations with the learned potential PET-MAD, and not DFT (36 atoms): 84 s on 16 vCPUs (AMD EPYC).", "r²SCAN+rVV10 single point in our DFT code, 5 runs (108 atoms): 43 to 172 s each on 16 vCPUs (AMD EPYC).", "r²SCAN+rVV10 relaxation in our DFT code, 7 runs (108 atoms): 76 to 929 s each on 16 vCPUs (AMD EPYC, Intel Xeon).", "HSE06 single point in our DFT code (108 atoms): 14 s on one H100.", "HSE06 relaxation in our DFT code, 6 runs (108 atoms): 13 to 43 s each on one H200.", "HSE06 search for a lower electronic state in our DFT code, 3 runs (108 atoms): 53 to 74 s each on one H200.", "r²SCAN+rVV10 search for a lower electronic state in our DFT code, 3 runs (108 atoms): 423 to 696 s each on 16 vCPUs (AMD EPYC).", "screened hybrid single point in our DFT code (108 atoms): 31 s on one H200.", "screened hybrid single point with a search for a lower electronic state in our DFT code, 3 runs (108 atoms): 49 to 133 s each on one H200.", "rev-vdW-DF2 single point in our DFT code (108 atoms): 26 s on 16 vCPUs (AMD EPYC).", "rev-vdW-DF2 relaxation with a search for a lower electronic state in our DFT code, 3 runs (108 atoms): 108 to 298 s each on 16 vCPUs (AMD EPYC, Intel Xeon).", "r²SCAN+rVV10 spin–orbit single point in our DFT code (108 atoms): 15 s on one H200.", "r²SCAN+rVV10 spin–orbit single point with a search for a lower electronic state in our DFT code, 3 runs (108 atoms): 22 to 52 s each on one H200."]}